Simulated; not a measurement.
{"series": "Core levels of the products of the adsorption of fluorinating gases on bare cubic TaN(100), distorted", "what_changes": "the gas", "about": "These values are gathered from the members' own records, and the series may have further members that aren't given here. A pair of members is compared in the methods that have both. The methods disagree on it if two put it in opposite orders, each by more than any stated margin, and it's otherwise too close to tell if one is within that margin. Signs are counted likewise. A percentage is null where the mean size is within the margin. Agreement between methods doesn't show that they're right.", "quantities": [{"quantity": "F 1s binding energy from the Fermi level, in eV", "methods_and_checks": ["Plane-wave PAW DFT in VASP 6.6.1, as the difference of total energies with and without a core hole, corrected on a surface for the hole's periodic images. Each functional takes the same structure, which r²SCAN+rVV10 in our DFT code relaxed, mostly from a learned potential's proposal. Each element's binding energies are tied to one measured line, so the functionals' agreement on their size shows little, and it's their changes between members that test them. The runs have a frozen core, and on our test molecules r²SCAN's 2p shifts of Al, Si, P and S were on average 6 to 7% larger than all-electron PySCF's, by up to 0.6 eV, and some metals' were off by as large a share or more. A small shift whose initial- and final-state parts nearly cancel can be off by a larger one. A member with unlike atoms of an element gives the sort that its note names. Unless the quantity names an element, that atom can be of another element from one member to the next, as the one that binds comes first. Outside metals each face has its own zero, its vacuum level, so a change of binding energy between faces includes that of their potentials, and spectra wouldn't show it as it stands. Members can differ in their site and coverage, and their own records have the known errors."], "members": [{"member": "HF", "note": "1s of F, bonded to Ta of the surface; its own record has a doubt; its sort is unchecked against measurements. Here the slab is probably too thin or too distorted, so Ta's lines may be off by 0.8 eV, which can be most of a shift, and others are less sure.", "r²SCAN": 684.29, "RPBE": 684.26, "PBEsol": 684.27}, {"member": "F2", "note": "1s of F, bonded to Ta of the surface; its own record has a doubt; its sort is unchecked against measurements. Here the slab is probably too thin or too distorted, so Ta's lines may be off by 0.8 eV, which can be most of a shift, and others are less sure.", "r²SCAN": 684.21, "RPBE": 684.18, "PBEsol": 684.19}, {"member": "NF3", "note": "1s of F, bonded to Ta of the surface; the mean of 2 at 684.14 and 1 at 685.36 in r²SCAN; its own record has a doubt; its sort is unchecked against measurements. Here the slab is probably too thin or too distorted, so Ta's lines may be off by 0.8 eV, which can be most of a shift, and others are less sure.", "r²SCAN": 684.55, "RPBE": 684.5, "PBEsol": 684.51}, {"member": "SF4", "note": "1s of F, bonded to Ta of the surface; its own record has a doubt; its sort is unchecked against measurements. Here the slab is probably too thin or too distorted, so Ta's lines may be off by 0.8 eV, which can be most of a shift, and others are less sure.", "r²SCAN": 684.18, "RPBE": 684.14, "PBEsol": 684.17}, {"member": "SF6", "note": "1s of F, bonded to Ta of the surface; its own record has a doubt; its sort is unchecked against measurements. Here the slab is probably too thin or too distorted, so Ta's lines may be off by 0.8 eV, which can be most of a shift, and others are less sure.", "r²SCAN": 684.21, "RPBE": 684.17, "PBEsol": 684.2}, {"member": "ClF3", "note": "1s of F, bonded to Ta of the surface; its own record has a doubt; its sort is unchecked against measurements. Here the slab is probably too thin or too distorted, so Ta's lines may be off by 0.8 eV, which can be most of a shift, and others are less sure.", "r²SCAN": 684.25, "RPBE": 684.23, "PBEsol": 684.23}, {"member": "XeF2", "note": "1s of F, bonded to Ta of the surface; its own record has a doubt; its sort is unchecked against measurements. Here the slab is probably too thin or too distorted, so Ta's lines may be off by 0.8 eV, which can be most of a shift, and others are less sure.", "r²SCAN": 684.33, "RPBE": 684.28, "PBEsol": 684.3}], "agreement": {"margin": 0.1, "all methods": {"on_each_member's_sign": {"agree": 7, "disagree": 0}, "on_each_pair's_order": {"agree": 7, "disagree": 0, "too_close_to_tell": 14}}, "RPBE against r²SCAN": {"on_each_member's_sign": {"agree": 7, "disagree": 0}, "on_each_pair's_order": {"agree": 9, "disagree": 0, "too_close_to_tell": 12}, "mean_difference": -0.0371, "mean_absolute_difference_as_percent_of_the_mean_size": 0.0, "mean_absolute_difference_in_changes_between_members_as_percent_of_their_mean_size": 9.8}, "PBEsol against r²SCAN": {"on_each_member's_sign": {"agree": 7, "disagree": 0}, "on_each_pair's_order": {"agree": 8, "disagree": 0, "too_close_to_tell": 13}, "mean_difference": -0.0214, "mean_absolute_difference_as_percent_of_the_mean_size": 0.0, "mean_absolute_difference_in_changes_between_members_as_percent_of_their_mean_size": 9.1}}}, {"quantity": "shift of the named atom's line from the free molecule's, in eV", "methods_and_checks": ["Plane-wave PAW DFT in VASP 6.6.1, as the difference of total energies with and without a core hole, corrected on a surface for the hole's periodic images. Each functional takes the same structure, which r²SCAN+rVV10 in our DFT code relaxed, mostly from a learned potential's proposal. Each element's binding energies are tied to one measured line, so the functionals' agreement on their size shows little, and it's their changes between members that test them. The runs have a frozen core, and on our test molecules r²SCAN's 2p shifts of Al, Si, P and S were on average 6 to 7% larger than all-electron PySCF's, by up to 0.6 eV, and some metals' were off by as large a share or more. A small shift whose initial- and final-state parts nearly cancel can be off by a larger one. A member with unlike atoms of an element gives the sort that its note names. Unless the quantity names an element, that atom can be of another element from one member to the next, as the one that binds comes first. Outside metals each face has its own zero, its vacuum level, so a change of binding energy between faces includes that of their potentials, and spectra wouldn't show it as it stands. Members can differ in their site and coverage, and their own records have the known errors."], "members": [{"member": "HF", "note": "1s of F, bonded to Ta of the surface; counted from free HF's F bonded to H; its own record has a doubt; its sort is unchecked against measurements. Here the slab is probably too thin or too distorted, so Ta's lines may be off by 0.8 eV, which can be most of a shift, and others are less sure.", "r²SCAN": -6.74, "RPBE": -6.87, "PBEsol": -6.55}, {"member": "F2", "note": "1s of F, bonded to Ta of the surface; counted from free F2's F bonded to F; its own record has a doubt; its sort is unchecked against measurements. Here the slab is probably too thin or too distorted, so Ta's lines may be off by 0.8 eV, which can be most of a shift, and others are less sure.", "r²SCAN": -9.25, "RPBE": -9.31, "PBEsol": -9.16}, {"member": "NF3", "note": "1s of F, bonded to Ta of the surface; the mean of 2 at -7.38 and 1 at -6.15 in r²SCAN; counted from free NF3's F bonded to N; its own record has a doubt; its sort is unchecked against measurements. Here the slab is probably too thin or too distorted, so Ta's lines may be off by 0.8 eV, which can be most of a shift, and others are less sure.", "r²SCAN": -6.97, "RPBE": -6.92, "PBEsol": -6.78}, {"member": "SF4", "note": "2p3/2 of S, bonded to Ta of the surface; counted from free SF4's S bonded to 4 F; its own record has a doubt; its sort is unchecked against measurements. Here the slab is probably too thin or too distorted, so Ta's lines may be off by 0.8 eV, which can be most of a shift, and others are less sure.", "r²SCAN": -13.33, "RPBE": -12.99, "PBEsol": -12.66}, {"member": "SF6", "note": "2p3/2 of S in F2S, bonded to 2 F, and to Ta of the surface; counted from free SF6's S bonded to 6 F; its own record has a doubt; its sort is unchecked against measurements. Here the slab is probably too thin or too distorted, so Ta's lines may be off by 0.8 eV, which can be most of a shift, and others are less sure.", "r²SCAN": -11.36, "RPBE": -11.07, "PBEsol": -10.73}, {"member": "ClF3", "note": "2p3/2 of Cl, bonded to Ta of the surface; counted from free ClF3's Cl bonded to 3 F; its own record has a doubt; its sort is unchecked against measurements. Here the slab is probably too thin or too distorted, so Ta's lines may be off by 0.8 eV, which can be most of a shift, and others are less sure.", "r²SCAN": -11.21, "RPBE": -10.98, "PBEsol": -10.81}, {"member": "XeF2", "note": "3d5/2 of Xe, bonded to Ta of the surface; counted from free XeF2's Xe bonded to 2 F; its own record has a doubt; its sort is unchecked against measurements. Here the slab is probably too thin or too distorted, so Ta's lines may be off by 0.8 eV, which can be most of a shift, and others are less sure.", "r²SCAN": -4.9, "RPBE": -4.92, "PBEsol": -4.81}], "agreement": {"margin": 0.1, "all methods": {"on_each_member's_sign": {"agree": 7, "disagree": 0}, "on_each_pair's_order": {"agree": 19, "disagree": 0, "too_close_to_tell": 2}}, "RPBE against r²SCAN": {"on_each_member's_sign": {"agree": 7, "disagree": 0}, "on_each_pair's_order": {"agree": 19, "disagree": 0, "too_close_to_tell": 2}, "mean_difference": 0.1, "mean_absolute_difference_as_percent_of_the_mean_size": 1.8, "mean_absolute_difference_in_changes_between_members_as_percent_of_their_mean_size": 6.1}, "PBEsol against r²SCAN": {"on_each_member's_sign": {"agree": 7, "disagree": 0}, "on_each_pair's_order": {"agree": 20, "disagree": 0, "too_close_to_tell": 1}, "mean_difference": 0.323, "mean_absolute_difference_as_percent_of_the_mean_size": 3.5, "mean_absolute_difference_in_changes_between_members_as_percent_of_their_mean_size": 7.8}}}, {"quantity": "shift from the substrate's own line, of a surface atom that the species has changed, in eV", "methods_and_checks": ["Plane-wave PAW DFT in VASP 6.6.1, as the difference of total energies with and without a core hole, corrected on a surface for the hole's periodic images. Each functional takes the same structure, which r²SCAN+rVV10 in our DFT code relaxed, mostly from a learned potential's proposal. Each element's binding energies are tied to one measured line, so the functionals' agreement on their size shows little, and it's their changes between members that test them. The runs have a frozen core, and on our test molecules r²SCAN's 2p shifts of Al, Si, P and S were on average 6 to 7% larger than all-electron PySCF's, by up to 0.6 eV, and some metals' were off by as large a share or more. A small shift whose initial- and final-state parts nearly cancel can be off by a larger one. A member with unlike atoms of an element gives the sort that its note names. Unless the quantity names an element, that atom can be of another element from one member to the next, as the one that binds comes first. Outside metals each face has its own zero, its vacuum level, so a change of binding energy between faces includes that of their potentials, and spectra wouldn't show it as it stands. Members can differ in their site and coverage, and their own records have the known errors."], "members": [{"member": "HF", "note": "4f7/2 of surface Ta bonded to 5 N, and to F of the species; its own record has a doubt; its sort is unchecked against measurements. Here the slab is probably too thin or too distorted, so Ta's lines may be off by 0.8 eV, which can be most of a shift, and others are less sure.", "r²SCAN": 0.33, "RPBE": 0.25, "PBEsol": 0.22}, {"member": "F2", "note": "4f7/2 of surface Ta bonded to 5 N, and to F of the species; its own record has a doubt; its sort is unchecked against measurements. Here the slab is probably too thin or too distorted, so Ta's lines may be off by 0.8 eV, which can be most of a shift, and others are less sure.", "r²SCAN": 0.31, "RPBE": 0.22, "PBEsol": 0.2}, {"member": "NF3", "note": "4f7/2 of surface Ta bonded to 3 N, and to N and F of the species; its own record has a doubt; its sort is unchecked against measurements. Here the slab is probably too thin or too distorted, so Ta's lines may be off by 0.8 eV, which can be most of a shift, and others are less sure.", "r²SCAN": 0.98, "RPBE": 0.77, "PBEsol": 0.7}, {"member": "SF4", "note": "4f7/2 of surface Ta bonded to 5 N, and to F of the species; its own record has a doubt; its sort is unchecked against measurements. Here the slab is probably too thin or too distorted, so Ta's lines may be off by 0.8 eV, which can be most of a shift, and others are less sure.", "r²SCAN": 0.41, "RPBE": 0.32, "PBEsol": 0.3}, {"member": "SF6", "note": "4f7/2 of surface Ta bonded to 5 N, and to F of the species; its own record has a doubt; its sort is unchecked against measurements. Here the slab is probably too thin or too distorted, so Ta's lines may be off by 0.8 eV, which can be most of a shift, and others are less sure.", "r²SCAN": 0.32, "RPBE": 0.23, "PBEsol": 0.21}, {"member": "ClF3", "note": "4f7/2 of surface Ta bonded to 5 N, and to F of the species; its own record has a doubt; its sort is unchecked against measurements. Here the slab is probably too thin or too distorted, so Ta's lines may be off by 0.8 eV, which can be most of a shift, and others are less sure.", "r²SCAN": 0.35, "RPBE": 0.26, "PBEsol": 0.24}, {"member": "XeF2", "note": "4f7/2 of surface Ta bonded to 5 N, and to F of the species; its own record has a doubt; its sort is unchecked against measurements. Here the slab is probably too thin or too distorted, so Ta's lines may be off by 0.8 eV, which can be most of a shift, and others are less sure.", "r²SCAN": 0.31, "RPBE": 0.23, "PBEsol": 0.2}], "agreement": {"margin": 0.1, "all methods": {"on_each_member's_sign": {"agree": 7, "disagree": 0}, "on_each_pair's_order": {"agree": 6, "disagree": 0, "too_close_to_tell": 15}}, "RPBE against r²SCAN": {"on_each_member's_sign": {"agree": 7, "disagree": 0}, "on_each_pair's_order": {"agree": 6, "disagree": 0, "too_close_to_tell": 15}, "mean_difference": -0.104, "mean_absolute_difference_as_percent_of_the_mean_size": 24.3, "mean_absolute_difference_in_changes_between_members_as_percent_of_their_mean_size": 18.3}, "PBEsol against r²SCAN": {"on_each_member's_sign": {"agree": 7, "disagree": 0}, "on_each_pair's_order": {"agree": 6, "disagree": 0, "too_close_to_tell": 15}, "mean_difference": -0.134, "mean_absolute_difference_as_percent_of_the_mean_size": 31.2, "mean_absolute_difference_in_changes_between_members_as_percent_of_their_mean_size": 22.8}}}, {"quantity": "S 2p3/2 binding energy from the Fermi level, in eV", "methods_and_checks": ["Plane-wave PAW DFT in VASP 6.6.1, as the difference of total energies with and without a core hole, corrected on a surface for the hole's periodic images. Each functional takes the same structure, which r²SCAN+rVV10 in our DFT code relaxed, mostly from a learned potential's proposal. Each element's binding energies are tied to one measured line, so the functionals' agreement on their size shows little, and it's their changes between members that test them. The runs have a frozen core, and on our test molecules r²SCAN's 2p shifts of Al, Si, P and S were on average 6 to 7% larger than all-electron PySCF's, by up to 0.6 eV, and some metals' were off by as large a share or more. A small shift whose initial- and final-state parts nearly cancel can be off by a larger one. A member with unlike atoms of an element gives the sort that its note names. Unless the quantity names an element, that atom can be of another element from one member to the next, as the one that binds comes first. Outside metals each face has its own zero, its vacuum level, so a change of binding energy between faces includes that of their potentials, and spectra wouldn't show it as it stands. Members can differ in their site and coverage, and their own records have the known errors."], "members": [{"member": "SF4", "note": "2p3/2 of S, bonded to Ta of the surface; its own record has a doubt; its sort is unchecked against measurements. Here the slab is probably too thin or too distorted, so Ta's lines may be off by 0.8 eV, which can be most of a shift, and others are less sure.", "r²SCAN": 160.8, "RPBE": 160.82, "PBEsol": 160.89}, {"member": "SF6", "note": "2p3/2 of S in F2S, bonded to 2 F, and to Ta of the surface; its own record has a doubt; its sort is unchecked against measurements. Here the slab is probably too thin or too distorted, so Ta's lines may be off by 0.8 eV, which can be most of a shift, and others are less sure.", "r²SCAN": 165.45, "RPBE": 165.31, "PBEsol": 165.35}], "agreement": {"margin": 0.1, "all methods": {"on_each_member's_sign": {"agree": 2, "disagree": 0}, "on_each_pair's_order": {"agree": 1, "disagree": 0}}, "RPBE against r²SCAN": {"on_each_member's_sign": {"agree": 2, "disagree": 0}, "on_each_pair's_order": {"agree": 1, "disagree": 0}, "mean_difference": -0.06, "mean_absolute_difference_as_percent_of_the_mean_size": 0.0, "mean_absolute_difference_in_changes_between_members_as_percent_of_their_mean_size": 3.4}, "PBEsol against r²SCAN": {"on_each_member's_sign": {"agree": 2, "disagree": 0}, "on_each_pair's_order": {"agree": 1, "disagree": 0}, "mean_difference": -0.005, "mean_absolute_difference_as_percent_of_the_mean_size": 0.1, "mean_absolute_difference_in_changes_between_members_as_percent_of_their_mean_size": 4.1}}}]}